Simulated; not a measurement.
{"formula": "Ca3NbPd12", "space_group": "P4/mmm", "property": "relaxed structure and formation energy", "method": {"name": "r²SCAN", "program": "dft", "known_error": "On alloys and other crystals with few anions or none in our tests, it missed measured formation enthalpies by 0.05 eV per atom and volumes by 1.5% on average. Its competing phases and elements may have used any of our builds. Put on one zero, their energies agreed within 0.13 meV per atom in nine of ten, but about one magnetic run in fifty ended in another state."}, "notes": ["A learned potential took the relaxation's first steps, and DFT finished it. No distortion of lower symmetry was looked for, except any that an order of spins or orbitals brings, so the crystal may be unstable against one.", "The hull is built from a list of measured and predicted phases of these elements, in the same method. Most of those were relaxed by a learned potential and then loosely by DFT, which in a few left the potential's cell as it was.", "In our tests the cohesive energies of 22 transition metals missed by 0.4 eV per atom on average, and a compound carries its elements' errors in proportion.", "The states at the Fermi level are averaged over about 0.1 eV.", "A label such as Ca1 counts that element's sites, in the structure's order.", "Our list of phases has no other structure of this formula, so none was compared."], "values": {"formation_energy_eV_per_atom": -0.518, "energy_above_hull_meV_per_atom": 34, "cohesive_energy_eV_per_atom": 4.39, "band_gap_eV": 0.0, "states_at_fermi_level_per_eV_per_atom": 0.51, "unenhanced_sommerfeld_coefficient_mJ_per_K2_per_mol_of_atoms": 1.21, "density_g_per_cm3": 9.31, "volume_Å3_per_atom": 16.61, "magnetic_order": "none", "dimensions_of_bonding": 3, "is_polar": false, "nearest_neighbours_Å": {"Nb–Pd": 2.73, "Pd–Pd": 2.73, "Ca–Pd": 2.84}, "neighbours": {"Ca1 and Ca2": "12 Pd at 2.84 to 2.98 Å [cuboctahedron]", "Nb": "12 Pd (8 at 2.73 and 4 at 2.84 Å) [cuboctahedron]", "Pd1 and Pd3": "4 Ca at 2.84 Å and 8 Pd at 2.91 to 2.93 Å [cuboctahedron]", "Pd2": "8 Pd at 2.73 Å and 4 Nb at 2.84 Å [cuboctahedron]", "Pd4": "8 Pd (4 at 2.84, 2 at 2.91 and 2 at 2.93 Å) and 4 Ca (2 at 2.87 and 2 at 2.91 Å) [cuboctahedron]", "Pd5": "2 Nb at 2.73 Å, 8 Pd (2 at 2.73, 4 at 2.84 and 2 at 2.93 Å) and 2 Ca at 2.98 Å [cuboctahedron]"}, "lowest_mixture_of_other_formulas": [{"formula": "CaPd2", "space_group": "Fd-3m", "share_of_atoms": 0.469, "formation_energy_eV_per_atom": -0.716, "structure_is_from": "the Materials Project"}, {"formula": "NbPd8", "space_group": "I4/mmm", "share_of_atoms": 0.281, "formation_energy_eV_per_atom": -0.299, "structure_is_from": "OQMD"}, {"formula": "CaNbPd6", "space_group": "P4/mmm", "share_of_atoms": 0.25, "formation_energy_eV_per_atom": -0.531, "structure_is_from": "Alexandria"}], "energy_above_that_mixture_meV_per_atom": 34}, "structure": {"cell": {"a": 4.022, "c": 16.429}, "sites": [["Ca", "1a", 0, 0, 0], ["Ca", "2g", 0, 0, 0.2535], ["Nb", "1b", 0, 0, 0.5], ["Pd", "1c", 0.5, 0.5, 0], ["Pd", "1d", 0.5, 0.5, 0.5], ["Pd", "2h", 0.5, 0.5, 0.2578], ["Pd", "4i", 0, 0.5, 0.1285], ["Pd", "4i", 0, 0.5, 0.3873]], "relaxed_in": "r²SCAN", "before_relaxation": {"source": "a calculated one from the Alexandria database", "space_group": "P4/mmm", "cell": {"a": 4.066, "c": 16.531}, "sites": [["Ca", "1a", 0, 0, 0], ["Ca", "2g", 0, 0, 0.2538], ["Nb", "1b", 0, 0, 0.5], ["Pd", "1c", 0.5, 0.5, 0], ["Pd", "1d", 0.5, 0.5, 0.5], ["Pd", "2h", 0.5, 0.5, 0.2576], ["Pd", "4i", 0, 0.5, 0.1282], ["Pd", "4i", 0, 0.5, 0.387]]}}, "notes_on_the_results": {"notes": ["The formation energy is relative to fcc Ca, bcc Nb and fcc Pd (ferromagnetic in r²SCAN, unlike the real metal; the moments lower that metal by about 10 meV per Pd atom).", "No lower state came from starting with parallel spins."]}, "run_times": {"relaxation_and_ground_state": ["The learned potential PET-MAD, first guess at the structure, which DFT may not use (16 atoms): 16 s on 4 vCPUs (AMD EPYC).", "r²SCAN single point, 4 runs (16 atoms): from 10 s (144 k-points, light settings) to 50 s (144 k-points, spin-polarised, light settings) on 4 vCPUs, summing to 95 s.", "r²SCAN single point (16 atoms, 864 k-points): 18 s on 16 vCPUs (AMD EPYC).", "r²SCAN relaxation (16 atoms, 243 k-points, 5 steps): 13 s on 16 vCPUs (Intel Xeon).", "r²SCAN single point with band energies (16 atoms, 196 k-points, bands at 103 k-points): 14 s on 16 vCPUs (AMD EPYC).", "Together these used 19 vCPU-minutes."]}}